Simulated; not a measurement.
{"formula": "In3AlSb4", "space_group": "I-42m", "property": "point defect", "of": {"defect": "Mg on In's site", "site": ["In", "2a", 0, 0, 0]}, "method": {"name": "HSE06 supercell at one k-point, with the atoms held where r²SCAN+rVV10 left them after a search in PBEsol, and corrected for its size", "program": "VASP 6.6.1, with our DFT code for the band gap and the permittivities, and pydefect 0.10.1 for the correction", "known_error": "Only two deep acceptors' levels were checked, which were 0.06 and 0.13 eV deeper than measured."}, "notes": ["Only the nearest neighbours are listed, so longer bonds may be left out.", "A shallow level's depth isn't the hybrid's own, since the model takes its mass and permittivity from the study in r²SCAN.", "The remaining notes are on the crystal's structure and ground state.", "Without spin–orbit coupling, a narrow gap in r²SCAN+rVV10 of a compound of Sb, Te, Hg or Tl can be too wide as well as too narrow.", "With spin–orbit coupling a gap in r²SCAN+rVV10 is usually too narrow, so it needn't be nearer the real one than the gap without."], "caution": "Some of these results are doubtful; see the notes after them.", "values": {"host_band_gap_eV": 0.83, "stable_charges": [0, -1], "transition_levels": [{"charges": "0/-1", "above_valence_band_eV": 0.02, "below_conduction_band_eV": 0.81, "kind": "shallow acceptor"}]}, "structure": {"cell": {"a": 6.425, "c": 12.845}, "sites": [["In", "2a", 0, 0, 0], ["In", "4d", 0, 0.5, 0.25], ["Al", "2b", 0, 0, 0.5], ["Sb", "8i", 0.2395, 0.2395, 0.3792]], "relaxed_in": "r²SCAN+rVV10", "starting_structure": "a guess, made by putting other elements into another crystal's structure, and relaxing or resizing it with learned potentials"}, "ground_state": {"method": "r²SCAN+rVV10", "program": "our DFT code", "energy_above_hull_meV_per_atom": 1, "magnetic_order": "none"}, "notes_on_the_results": {"notes": ["Charges from +1 to −1 were calculated, in a supercell of 48 atoms whose images lie 12.0 Å apart. There, at one mean-value k-point, away from Γ, VASP relaxed nine defect structures with PBEsol, and then, with r²SCAN+rVV10, the best at each charge that the defect held. A relaxation stops, often at its first step in the second functional, once it is predicted to gain under 4 meV more in the first or 8 meV in the second, and that gain is counted. One that runs out of steps may have up to 50 meV left. The size correction (after Kumagai and Oba) uses a static permittivity of 15.1 to 15.2 by axis. Of two sites it is on the one that is lowest at a charge of −1, by 0.05 eV in PBEsol. Its other charges were started only there, and on another site its levels may differ.", "VASP then ran HSE06 on two of the defect's structures and on the perfect cell, with the atoms held. Those are the states that were stable in r²SCAN or might become so, and the hybrid hasn't tested any other charge. The valence-band top is the perfect cell's highest level, moved by r²SCAN's step from its k-point to the true top, and the gap of 0.8 eV is HSE06's by our DFT code. These values leave out spin–orbit coupling, which narrows the ground state's gap by 0.22 eV.", "As the Fermi level rises through the gap, the defect's charge goes from 0 to −1. (0/−1) is shallow: no deeper state of its hole was found, and a hydrogen-like model with a calculated band mass of 0.31 free-electron masses binds it by roughly 0.018 eV. No positive state was found to be stable in the gap.", "Counting from the valence-band top, the study from r²SCAN+rVV10's energies, in the same gap, has (0/−1) shallow, about 0.018 eV from the valence-band top by a hydrogen-like model.", "At a charge of −1, it has 4 Sb at 2.79 Å, where In had 4 Sb at 2.83 Å.", "In HSE06 some of the charge is in a band at a charge of 0, so that state is left out.", "These further numbers aren't settled. A state at a charge of 0 isn't counted, since some of the charge is in a band. If it is counted, then by HSE06's own states, at 0 and −1, (0/−1) lies 0.08 eV above the valence-band top. The energy of so spread a hole depends on the cell. At its one k-point, the perfect crystal's highest filled level lies 0.16 eV below the valence-band top, and the hole gains up to 0.08 eV by exchange with itself."]}, "run_times": {"this_property": ["Our DFT code, r²SCAN single point, 2 runs (8 atoms): 7 s (32 k-points) and 11 s (147 k-points) on 4 vCPUs (AMD EPYC).", "Our DFT code, r²SCAN single point with band energies, 3 runs (8 atoms): from 11 s (5×5×5 k-mesh, bands at 3 k-points) to 20 s (5×5×5 k-mesh, bands at 61 k-points) on 4 vCPUs, summing to 48 s.", "Our DFT code, HSE06 single point with band energies (8 atoms, 75 k-points, bands at 1 k-point): 52 s on 16 vCPUs (AMD EPYC).", "Our DFT code, r²SCAN DFPT Γ-point phonons, permittivity and Born charges with their ground state (8 atoms, 147 k-points, further k-points of its own for the field's response): 71 s on 16 vCPUs (AMD EPYC).", "pydefect, finite-size charge corrections, 9 runs: 2 to 3 s each on 4 vCPUs, summing to 24 s.", "Its runs, timed or not, include those on the perfect crystal, and the semilocal search for the defect's structures."]}}